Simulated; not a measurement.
{"formula": "Bi2Cu3O8", "space_group": "P2_1/c", "property": "surface energy and work function", "of": {"face": "(0 0 1)", "termination": "half a plane of Cu2O4, with BiO2 at 0.86 Å beneath it as cut"}, "method": {"name": "r²SCAN on a slab", "program": "dft", "known_error": "In our r²SCAN tests, work functions were 0.2 eV too low on average and up to 0.7 (37 faces of 16 crystals), and five elements' mean surface energies within 21% of measurement; compounds' are untested."}, "notes": ["The surface stress is rough: in our test on one face of a metal, it went from 0.8 to 1.9 N/m with the mesh and the thickness.", "The cut leaves half of one plane on each side, and a face that ends in a whole plane can have very different values.", "The cut breaks 12.4 Cu–O (1.82 to 1.85 Å) and 3.1 Bi–O (2.53 Å) bonds per nm², for the two new faces together.", "The slab is bare and stoichiometric. A learned potential (PET-OMat) chose its cut and starting positions, from which r²SCAN relaxed it. A reconstruction may have been missed, and no other thickness was tried.", "The values leave out spin–orbit coupling.", "The remaining notes are on the crystal's structure and ground state.", "r²SCAN binds monovalent Cu in oxides too weakly against divalent Cu and the metal, by about 0.1 eV for each Cu atom in our test against measurement. So it makes Cu₂O unstable against CuO and Cu, though the real one is stable."], "caution": "Some of these results are doubtful; see the notes after them.", "structure": {"cell": {"a": 5.571, "b": 11.557, "c": 5.45, "beta": 110.53}, "sites": [["Bi", "4e", 0.2851, 0.0968, 0.5823], ["Cu", "2a", 0, 0, 0], ["Cu", "4e", 0.2373, 0.7393, 0.2613], ["O", "4e", -0.001, 0.2458, 0.5713], ["O", "4e", 0.1247, 0.5437, 0.2467], ["O", "4e", 0.3181, 0.5064, 0.758], ["O", "4e", 0.4744, 0.7499, 0.0924]], "relaxed_in": "r²SCAN", "starting_structure": "a guess, made by putting other elements into another crystal's structure, and relaxing or resizing it with learned potentials", "slab": {"atoms": 78, "thickness_A": 15.3, "surface_cell": {"a": 5.57, "b": 11.56, "gamma": 90.0}}}, "values": {"surface_energy_J_per_m2": 0.73, "work_function_eV": 6.41, "tensile_surface_stress_averaged_over_directions_N_per_m": 0.6, "outer_atoms_move_out_from_slab_middle_A": {"O": -0.05, "Cu": -0.43}}, "ground_state": {"method": "r²SCAN", "program": "dft", "energy_above_hull_meV_per_atom": 93, "magnetic_order": "none"}, "notes_on_the_results": {"notes": ["Relaxing forms new Cu–O bonds of 1.80 Å in place of severed ones.", "It moves Cu atoms by up to 1.5 Å, so the values are of a face that has rearranged, and may no longer end as it was cut.", "The remaining notes are on the crystal's structure and ground state.", "Learned potentials relaxed some other structures of this formula and put them higher, and DFT didn't calculate them, so one may still be lower.", "By the formula's charges, there are holes on its Cu or its anions, which r²SCAN may spread too far. So the real crystal may have moments or a gap, as most other salts with such holes do in our calculations."]}, "run_times": {"this_property": ["The learned potential PET-OMat, first guess at the structure, which DFT may not use (26 atoms): 8 s on 4 vCPUs (AMD EPYC).", "The learned potential PET-OMat, screening and relaxations of candidate slabs, 3 runs (at most 112 atoms): from 2.6 min (1 face) to 9.7 min (14 faces) on 16 vCPUs (AMD EPYC), summing to 15 min.", "r²SCAN relaxation in a fixed cell, 3 runs (cell with vacuum): from 57 s (26 atoms, 49 k-points, 6 steps) to 8.3 min (78 atoms, 28 k-points, 9 steps) on 16 vCPUs (Intel Xeon), summing to 11 min.", "r²SCAN single point, 6 runs: from 43 s (26 atoms, 600 k-points) to 2.8 min (78 atoms, 50 k-points, cell with vacuum) on 16 vCPUs, summing to 10 min.", "Together these used 9.8 vCPU-hours.", "These runs were for 3 cuts of its faces together."]}}